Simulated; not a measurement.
{"formula": "Y2CTe", "space_group": "R-3m", "property": "electric field gradients and quadrupole couplings", "method": {"name": "r²SCAN", "program": "dft", "known_error": "In our tests on 74 crystals, 83 quadrupole couplings of various elements lay typically 10% from the measured ones, and within 25% four times in five, though small ones can be far off."}, "notes": ["The gradients are for atoms at rest. Vzz is the tensor's principal value of largest size.", "Spin–orbit coupling is left out, which can move the gradients at and beside Te. In our tests it moved some heavy elements' by next to nothing, and Bi's in Bi₂Se₃ by over half."], "caution": "Some of these results are doubtful; see the notes after them.", "structure": {"cell": {"a": 3.854, "c": 20.909}, "sites": [["Y", "6c", 0, 0, 0.2706], ["C", "3a", 0, 0, 0], ["Te", "3b", 0, 0, 0.5]], "relaxed_in": "r²SCAN", "starting_structure": "a calculated one from the Alexandria database"}, "values": {"sites": {"Y": {"Vzz_1e21_V_per_m2": 1.88, "asymmetry": 0.0}, "C": {"Vzz_1e21_V_per_m2": 0.2, "asymmetry": 0.0, "Vzz_axis": "along c"}, "Te": {"Vzz_1e21_V_per_m2": 9.84, "asymmetry": 0.0}}}, "ground_state": {"method": "r²SCAN", "program": "dft", "energy_above_hull_meV_per_atom": 6, "magnetic_order": "none"}, "notes_on_the_results": {"notes": ["By Löwdin's projections, C's p orbital along the axis of Vzz holds 1.19 electrons, and the two across it 1.18 each on average. These counts move charge from anions to cations, so they compare only between sites with like neighbours, and to about 0.03 electron. In our tests an imbalance of under 0.2 electron followed the gradient poorly.", "At Y and Te, a coarser mesh of k-points may change the gradient by up to a quarter, or by 0.04 × 10²¹ V/m² where it is small.", "The remaining notes are on the crystal's structure and ground state.", "The crystal lies 6 meV per atom above another structure of this formula, one from OQMD in space group P6_3/mmc."]}, "run_times": {"this_property": ["r²SCAN single point with electric field gradients (4 atoms, 13,500 k-points): 13 s on 16 vCPUs (AMD EPYC).", "r²SCAN single point with electric field gradients (4 atoms, 4,624 k-points): 23 s on 4 vCPUs (AMD EPYC).", "r²SCAN single point (4 atoms, 2,916 k-points): 21 s on 4 vCPUs (AMD EPYC).", "Together these used 6.4 vCPU-minutes."]}}